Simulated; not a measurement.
{"formula": "Mg2Ta2O7", "space_group": "P-1", "property": "dielectric response", "method": {"name": "r²SCAN perturbation theory, at 0 K", "program": "dft", "known_error": "In our tests against measurements, in r²SCAN, electronic permittivities under 5, in transition metals' compounds, were typically 10% off (4 crystals), and static ones under 20 were 4% off (85, mostly measured at room temperature)."}, "notes": ["The indices and the reflectance, at normal incidence, hold well below the gap and above the vibrations, and the polarisability is by Clausius and Mossotti's relation. A single permittivity is a mean over directions, and the single index and the reflectance follow from the mean electronic permittivity. The principal indices are listed lowest first, and the birefringence is their spread.", "Tensors have x along a and y in the plane of a and b, and a Born tensor is that of the atom at its site's listed position, with a row for each direction of the field. An element's sites are numbered in the structure's order.", "The listed frequencies are harmonic, at Γ and transverse, with each degenerate set given once. Stability away from Γ wasn't calculated.", "The values leave out spin–orbit coupling.", "The remaining notes are on the crystal's structure and ground state.", "In a wide-gap oxide of Ti, V, Nb, Ta, Mo or W, the gap in r²SCAN is typically 0 to 15% below the measured edge of absorption, by our tests."], "structure": {"cell": {"a": 5.26, "b": 5.095, "c": 5.429, "alpha": 102.3, "beta": 101.92, "gamma": 92.88}, "sites": [["Mg", "2i", 0.034, 0.3414, 0.252], ["Ta", "2i", 0.4194, 0.2073, 0.8087], ["O", "1f", 0.5, 0, 0.5], ["O", "2i", 0.1254, 0.3201, 0.6163], ["O", "2i", 0.2594, 0.9268, 0.9398], ["O", "2i", 0.3279, 0.4743, 0.1276]], "relaxed_in": "r²SCAN", "starting_structure": "a guess, made by putting other elements into another crystal's structure, and relaxing or resizing it with learned potentials"}, "values": {"static_permittivity": 16.1, "electronic_permittivity": 3.68, "ionic_permittivity": 12.4, "refractive_index": 1.92, "principal_refractive_indices": [1.823, 1.942, 1.988], "birefringence": 0.165, "reflectance_below_the_gap": 0.099, "electronic_polarisability_Å3_per_formula_unit": 15.6, "static_permittivity_tensor": [[13.6, -7.7, -1.0], [-7.7, 20.4, 3.3], [-1.0, 3.3, 14.4]], "electronic_permittivity_tensor": [[3.38, -0.16, -0.06], [-0.16, 3.8, 0.08], [-0.06, 0.08, 3.87]], "born_charges_e": [{"site": "Mg", "mean": 2.26, "tensor": [[2.57, -0.2, 0.17], [0.13, 2.15, -0.03], [0, -0.18, 2.07]]}, {"site": "Ta", "mean": 5.86, "tensor": [[4.62, -0.44, -0.3], [-0.72, 6.36, 0.43], [-0.2, 0.44, 6.6]]}, {"site": "O1", "mean": -2.8, "tensor": [[-1.81, 0.8, 1.9], [0.95, -1.61, -1.56], [1.85, -1.55, -4.97]]}, {"site": "O2", "mean": -2.15, "tensor": [[-2.38, 0.96, -0.91], [0.92, -1.86, 0.46], [-0.77, 0.5, -2.22]]}, {"site": "O3", "mean": -2.29, "tensor": [[-1.95, -0.28, -0.19], [-0.25, -2.98, 0.84], [-0.19, 0.84, -1.92]]}, {"site": "O4", "mean": -2.29, "tensor": [[-1.96, -0.43, 0.27], [-0.56, -2.86, -0.92], [0.23, -0.83, -2.05]]}], "infrared_active_frequencies_cm-1": [138, 170, 183, 229, 262, 328, 344, 365, 429, 468, 517, 595, 652, 674, 869], "permittivity_that_each_adds": [1.58, 0.52, 3.72, 0.99, 1.37, 0.44, 0.22, 0.32, 1.21, 0.5, 0.03, 0.81, 0.2, 0.41, 0.11], "other_optical_frequencies_cm-1": [107, 130, 178, 219, 238, 281, 327, 388, 412, 455, 497, 515, 697, 711, 834], "highest_polar_longitudinal_frequency_cm-1": 950}, "ground_state": {"method": "r²SCAN", "program": "dft", "energy_above_hull_meV_per_atom": 41, "magnetic_order": "none"}, "notes_on_the_results": {"notes": ["Of the 12.4 that the ions add to the mean permittivity, 3.72 comes from the vibration at 183 cm⁻¹ (kinetic energy 54% O, 26% Mg and 20% Ta), 1.58 from that at 138 cm⁻¹ (71% O and 26% Mg) and 1.37 from that at 262 cm⁻¹ (81% O and 12% Mg). The polar vibrations' mean frequency, weighted by what each adds and taken over inverse squares, is 214 cm⁻¹.", "The lowest optical vibration's kinetic energy is 60% O and 31% Mg, and the highest one's 99% O.", "The structure's symmetry forbids piezoelectricity.", "The remaining notes are on the crystal's structure and ground state.", "The crystal's relaxation began in space group P-1 with 22 atoms in the primitive cell, and ended within 0.03 Å of a smaller cell in that group."]}, "run_times": {"this_property": ["r²SCAN DFPT Γ-point phonons, permittivity and Born charges with their ground state (11 atoms, 75 k-points, further k-points of its own for the field's response): 35 s on 16 vCPUs (AMD EPYC)."]}}